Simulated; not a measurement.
{"formula": "As2TeSe2", "space_group": "C2/m", "property": "quasiparticle band gap", "method": {"name": "G₀W₀ from r²SCAN, without phonons or spin–orbit coupling, but for the values that name the coupling", "program": "dft", "known_error": "In our tests on 16 semiconductors with heavy atoms, none an oxide, G₀W₀ from r²SCAN missed the measured band gap by 0.2 eV on average without spin–orbit coupling, and by 0.13 with it."}, "notes": ["For the gap with spin–orbit coupling, each band edge is moved as the coupling moves it in r²SCAN.", "The DFT code gives the quasiparticle levels, and our own scripts extrapolate them in plane waves and k-points and interpolate them onto a denser mesh of k-points.", "Coordinates of k are in the reciprocal axes of the conventional cell."], "values": {"band_gap_eV": 1.04, "gap_type": "indirect", "valence_top_at": "near k = (0, 0, 0.3)", "conduction_bottom_at": "zone-boundary point k = (1, 0, −0.5)", "least_direct_gap_eV": 1.15, "least_direct_gap_at": "near k = (0.07, 0, −0.33)", "numerical_error_eV": 0.06, "quasiparticle_weight_at_valence_top": 0.76, "quasiparticle_weight_at_conduction_bottom": 0.77, "gap_between_the_same_states_in_r²SCAN_eV": 0.73, "gap_between_the_same_states_with_bare_exchange_eV": 4.8, "band_gap_with_spin_orbit_eV": 0.97, "least_direct_gap_with_spin_orbit_eV": 1.1}, "measured": ["Measured on As2Se2Te (amorphous): optical gap 1.0 eV (298 K, glass; edge at 15% transmission, 0.178 cm thick (absorption about 8 cm-1), optical transmission).", "Measured on As2Se2Te (amorphous): optical gap 1.01 eV (optical absorption edge)."], "structure": {"cell": {"a": 14.327, "b": 3.842, "c": 9.507, "beta": 94.86}, "sites": [["As", "4i", 0.1178, 0, 0.4333], ["As", "4i", 0.2952, 0, 0.8632], ["Te", "4i", 0.4738, 0, 0.7213], ["Se", "4i", 0.1373, 0, 0.9653], ["Se", "4i", 0.2662, 0, 0.3298]], "relaxed_in": "r²SCAN+rVV10", "starting_structure": "a calculated one, made by putting other elements into a structure from the Materials Project or the Crystallography Open Database and relaxing it with the learned potential PET-OMat"}, "ground_state": {"method": "r²SCAN+rVV10", "program": "dft", "energy_above_hull_meV_per_atom": 2, "band_gap_eV": 0.72, "band_gap_with_spin_orbit_eV": 0.66, "magnetic_order": "none"}, "notes_on_the_results": {"notes": ["G₀W₀ starts from r²SCAN without rVV10, whose gap on this structure is 0.73 eV.", "On 48 k-points, with the screening and the empty bands cut off at 100 eV, G₀W₀'s gap is an unconverged 1.01 eV. Extrapolating the mesh, from 24 and 48 points, changes that by 0.00 eV. Extrapolating the basis, by runs with harder PAW files and cutoffs of up to 260 eV on a coarser mesh, and by a remainder that is fitted to higher cutoffs in small cells, changes it by +0.03 eV. An edge lies between the mesh's points, where the correction is interpolated. The numerical error is about ±0.06 eV, mostly from the basis."]}, "run_times": {"this_property": ["G₀W₀@r²SCAN quasiparticle energies with their ground state, 2 runs (10 atoms): 16 s (24 k-points, 670 bands, 100 eV screening cutoff) and 34 s (3 k-points, 2,560 bands, 260 eV screening cutoff) on 16 vCPUs (AMD EPYC).", "G₀W₀@r²SCAN quasiparticle energies with their ground state (10 atoms, 48 k-points, 670 bands, 100 eV screening cutoff): 21 s on 60 vCPUs (AMD EPYC).", "G₀W₀@r²SCAN quasiparticle energies with their ground state, 3 runs (10 atoms, 3 k-points): from 13 s (670 bands, 100 eV screening cutoff) to 36 s (1,333 bands, 165 eV screening cutoff) on 4 vCPUs (AMD EPYC), summing to 66 s.", "r²SCAN+rVV10 single point with band energies, 2 runs (10 atoms, 108 k-points): 11 s (bands at 13 k-points) and 16 s (bands at 4 k-points) on 4 vCPUs.", "r²SCAN single point, 2 runs (10 atoms): 8 s (40 k-points) and 13 s (144 k-points) on 4 vCPUs (AMD EPYC).", "r²SCAN single point with band energies (10 atoms, 108 k-points, bands at 158 k-points): 12 s on 16 vCPUs (AMD EPYC).", "r²SCAN single point with band energies, 4 runs (10 atoms, 108 k-points): from 9 s (bands at 4 k-points) to 15 s (bands at 27 k-points) on 4 vCPUs, summing to 48 s.", "r²SCAN+SOC single point with band energies (10 atoms, 60 k-points, with a search for the band edges over many further k-points): 3 s on one H100 GPU.", "Together these used 48 vCPU-minutes and 3 s of an H100."]}}